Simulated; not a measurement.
{"formula": "Mg8Pd2Si", "space_group": "C2/m", "property": "plasma frequency and Fermi velocity", "method": {"name": "r²SCAN", "program": "The DFT code and BoltzTraP2 26.3.1", "known_error": "In our tests on 28 metals, its plasma frequencies missed the measured ones by 13% in the median and were mostly too high, most of all in the magnets Fe and FeSn, at 1.7 and 2.6 times the measured."}, "notes": ["BoltzTraP2 interpolated the bands from 2071 irreducible k-points. The sums over the Fermi surface are at 300 K, without spin–orbit coupling. The plasma frequency is Drude's, unscreened. All electrons are taken to have one mean free path λ, which isn't calculated. Correlations that make electrons heavier are left out."], "values": {"plasma_frequency_eV": 5.11, "rms_fermi_velocity_1e5_m_per_s": 7.78, "resistivity_times_mean_free_path_1e-16_ohm_m2": 15.3, "lowest_plasma_frequency_eV": 4.49, "highest_plasma_frequency_eV": 5.81, "resistivity_times_mean_free_path_along_best_axis_1e-16_ohm_m2": 11.9, "resistivity_times_mean_free_path_along_worst_axis_1e-16_ohm_m2": 19.7}, "structure": {"cell": {"a": 15.774, "b": 4.472, "c": 6.482, "beta": 112.6}, "sites": [["Mg", "4i", 0.1047, 0, 0.4456], ["Mg", "4i", 0.1701, 0, 0.9439], ["Mg", "4i", 0.3022, 0, 0.7122], ["Mg", "4i", 0.4766, 0, 0.2361], ["Pd", "4i", 0.3244, 0, 0.3223], ["Si", "2a", 0, 0, 0]], "relaxed_in": "r²SCAN", "starting_structure": "a calculated one from the Alexandria database"}, "ground_state": {"method": "r²SCAN", "program": "dft", "energy_above_hull_meV_per_atom": 53, "magnetic_order": "none"}, "notes_on_the_results": {"notes": ["The plasma frequency is 5.81 eV along b, 4.93 at 11° from the normal to the bc plane and 4.49 at 11° from c, with a root mean square of 5.11. On their own k-mesh, these sums have 0.32 states per eV and atom at the Fermi level.", "The resistivity times λ is 11.9 × 10⁻¹⁶ Ω m² along b, 16.3 at 11° from the normal to the bc plane and 19.7 at 11° from c, with a harmonic mean of 15.3."]}, "run_times": {"this_property": ["r²SCAN single point with band energies, 8 runs (11 atoms, 243 k-points): from 12 s (bands at 112 k-points) to 23 s (bands at 1,035 k-points) on 16 vCPUs (AMD EPYC), summing to 2.2 min.", "BoltzTraP2, band interpolation and Boltzmann transport, 4 runs (11 atoms, 6 bands): from 9 s (112 irreducible k-points) to 28 s (2,071 irreducible k-points) on 4 vCPUs (AMD EPYC), summing to 56 s.", "Together these used 39 vCPU-minutes."]}}